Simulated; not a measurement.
{"material": "amorphous Al₀.₉Ti₀.₁O₀.₉₄N₀.₄ on GaSb", "family": "amorphous insulators on silicon, germanium and other cubic channels", "design": {"channel": "GaSb", "host": "Al", "guest": "Ti", "share": 0.1, "nitrogen": 0.3}, "what": "one periodic stack of amorphous Al₀.₉Ti₀.₁O₀.₉₄N₀.₄ and GaSb(001), with two interfaces", "formula": "Al74Ga48Ti8N36O85Sb40", "method": "A stack is periodic, with two abrupt interfaces on GaSb(001), and has no native oxide, interlayer, hydrogen or fixed charge. Both of the channel's faces end in Ga. The insulator has just enough extra anions to take the electrons of the faces' cut bonds. The insulator was melted and quenched between the faces by the learned potential PET-MAD, with every mass set to 25 u, under restraints that keep the channel whole, its back bonds free of anions, the anions apart and the film unpolarised. Then r²SCAN relaxed it for up to about eight steps at one k-point, with the channel's inner planes held, and lined up the two sides by the potentials at their atoms. The insulator's edges are medians over 6 cells of the glass alone, which PET-MAD quenched and r²SCAN relaxed. They are from PBE0 with 1/ε∞ of exact exchange, in one snapshot of PET-MAD's zero-point and 300 K vibrations. The channel's edges are HSE06's at r²SCAN's lattice, with the valence edge raised as spin–orbit coupling raises r²SCAN's. The code is our DFT code, but for the channel's lattice and spin–orbit shift and the glass's ε∞, which are VASP's.", "check_against_measurements": {"summary": "This method failed its check, against internal photoemission from one group on 12 channels and photoemission from seven groups on silicon. Between channels, a change in the insulator's conduction edge over the channel's valence edge was 0.68 eV off (root mean square), where 0.5 was allowed and predicting no change gives 0.70. A change of insulator was 0.69 eV off for electrons, against 0.64, and 0.87 for holes, against 0.92. Without silica, both were about twice as far off as predicting no change. Against internal photoemission, the conduction edges of insulators other than silica lay 0.5 eV too low on silicon, on average, and 0.5 eV too high on germanium. Barriers for holes were 0.7 eV too high on average, and Al₂O₃'s and HfO₂'s on silicon 0.9 to 2.3 eV too high. Nine of the alloy channels weren't compared, SiGe among them. The channel's gap, which the barrier for electrons subtracts, is unchecked, as are the density, the permittivity and the bonds.", "properties": {}}, "caveats": ["The potential feels no long-range field, and it sets where the ions near the interface end up, and so the interface's dipole. Melting eight pairs again in r²SCAN moved their mean barriers by up to 0.7 eV, and the standard errors leave that out.", "A stack has a gap if r²SCAN gives it over 0.3 eV at its one k-point. The others are averaged in, and the mean is unsound if they are the majority.", "By our own rule, a cell is partly crystallised if its cations' strongest Bragg peak is over half a perfect crystal's. Glassy ones have 0.15 to 0.4 of it, and some lie between.", "The hybrid's gaps of these glasses can miss those of real films by about 2 eV either way. Silica's is 9.9 eV against a measured 8.9 (Afanas'ev and Stesmans, 2000)."], "against_photoemission": "This very pair wasn't compared. In the check's Al₂O₃ on GaSb, the insulator's conduction edge over the channel's valence edge is within 0.1 eV of one group's measured value, and the barrier for holes is 1.14 eV above what follows from that group's gap of the insulator. Nitrogen moves the valence edge, and this design may miss by another amount.", "this_stack": {"electron_barrier_ev": 2.313, "hole_barrier_ev": 2.552, "r2scan_gap_at_one_k_point_ev": 0.899}, "mean_of_all_stacks": {"electron_barrier_ev": 2.139, "hole_barrier_ev": 2.726, "percent_with_a_gap": 70.0}, "partly_crystallised": false, "strongest_bragg_peak_of_the_cations": 0.135, "mean_atom_of_the_channel_faces": {"bonds_to_insulator_anions": 1.875, "bonds_to_insulator_cations": 0.438, "bonds_along_the_face": 0.0, "share_with_under_four_bonds": 0.25}, "largest_force_left_ev_angstrom": 0.061, "quench_ps": 13.8, "structure_from_learned_potential": {"lattice_angstrom": [[12.272, 0.0, 0.0], [0.0, 12.272, 0.0], [0.0, 0.0, 34.177]], "sites_fractional": [["Ga", 0.0094, 0.0344, 0.4325], ["Ga", 0.3143, 0.3105, 0.4429], ["Ga", 0.0232, 0.5804, 0.4561], ["Ga", 0.2379, 0.7676, 0.4591], ["Ga", 0.5571, 0.0214, 0.4579], ["Ga", 0.745, 0.2513, 0.4651], ["Ga", 0.5156, 0.4947, 0.4467], ["Ga", 0.6994, 0.7009, 0.4623], ["Sb", 0.1267, 0.3942, 0.414], ["Sb", 0.3884, 0.1243, 0.4103], ["Sb", 0.1315, 0.8797, 0.4036], ["Sb", 0.3757, 0.6372, 0.4106], ["Sb", 0.6406, 0.3719, 0.4024], ["Sb", 0.8548, 0.1451, 0.4024], ["Sb", 0.6287, 0.8669, 0.4091], ["Sb", 0.8633, 0.6353, 0.408], ["Ga", 0.007, 0.2587, 0.3623], ["Ga", 0.2588, 0.0093, 0.3604], ["Ga", 0.9976, 0.7521, 0.3604], ["Ga", 0.2532, 0.5063, 0.3632], ["Ga", 0.5043, 0.2521, 0.3604], ["Ga", 0.7471, 0.9969, 0.3603], ["Ga", 0.4974, 0.7521, 0.3614], ["Ga", 0.7543, 0.5023, 0.359], ["Sb", 0.125, 0.125, 0.3142], ["Sb", 0.375, 0.375, 0.3142], ["Sb", 0.125, 0.625, 0.3142], ["Sb", 0.375, 0.875, 0.3142], ["Sb", 0.625, 0.125, 0.3142], ["Sb", 0.875, 0.375, 0.3142], ["Sb", 0.625, 0.625, 0.3142], ["Sb", 0.875, 0.875, 0.3142], ["Ga", 0.0, 0.0, 0.2693], ["Ga", 0.25, 0.25, 0.2693], ["Ga", 0.0, 0.5, 0.2693], ["Ga", 0.25, 0.75, 0.2693], ["Ga", 0.5, 0.0, 0.2693], ["Ga", 0.75, 0.25, 0.2693], ["Ga", 0.5, 0.5, 0.2693], ["Ga", 0.75, 0.75, 0.2693], ["Sb", 0.125, 0.375, 0.2244], ["Sb", 0.375, 0.125, 0.2244], ["Sb", 0.125, 0.875, 0.2244], ["Sb", 0.375, 0.625, 0.2244], ["Sb", 0.625, 0.375, 0.2244], ["Sb", 0.875, 0.125, 0.2244], ["Sb", 0.625, 0.875, 0.2244], ["Sb", 0.875, 0.625, 0.2244], ["Ga", 0.0, 0.25, 0.1795], ["Ga", 0.25, 0.0, 0.1795], ["Ga", 0.0, 0.75, 0.1795], ["Ga", 0.25, 0.5, 0.1795], ["Ga", 0.5, 0.25, 0.1795], ["Ga", 0.75, 0.0, 0.1795], ["Ga", 0.5, 0.75, 0.1795], ["Ga", 0.75, 0.5, 0.1795], ["Sb", 0.125, 0.125, 0.1347], ["Sb", 0.375, 0.375, 0.1347], ["Sb", 0.125, 0.625, 0.1347], ["Sb", 0.375, 0.875, 0.1347], ["Sb", 0.625, 0.125, 0.1347], ["Sb", 0.875, 0.375, 0.1347], ["Sb", 0.625, 0.625, 0.1347], ["Sb", 0.875, 0.875, 0.1347], ["Ga", 0.9922, 0.0118, 0.0918], ["Ga", 0.2549, 0.2461, 0.0884], ["Ga", 0.0019, 0.501, 0.0877], ["Ga", 0.2516, 0.7478, 0.0918], ["Ga", 0.493, 0.0097, 0.0891], ["Ga", 0.7423, 0.2582, 0.0914], ["Ga", 0.503, 0.497, 0.0907], ["Ga", 0.7469, 0.7521, 0.0908], ["Sb", 0.1303, 0.3713, 0.0432], ["Sb", 0.3605, 0.1133, 0.0406], ["Sb", 0.1384, 0.892, 0.0516], ["Sb", 0.3768, 0.6244, 0.0466], ["Sb", 0.6288, 0.383, 0.0437], ["Sb", 0.873, 0.1413, 0.0487], ["Sb", 0.6424, 0.8993, 0.0463], ["Sb", 0.8721, 0.635, 0.0451], ["Ga", 0.9824, 0.2667, 0.9985], ["Ga", 0.2442, 0.9251, 0.9859], ["Ga", 0.9736, 0.8106, 0.0153], ["Ga", 0.2603, 0.4949, 0.0], ["Ga", 0.4985, 0.2429, 0.0065], ["Ga", 0.7805, 0.0154, 0.9966], ["Ga", 0.5186, 0.7571, 0.0154], ["Ga", 0.7879, 0.4805, 0.9986], ["Al", 0.2731, 0.999, 0.7027], ["O", 0.7207, 0.0118, 0.5393], ["O", 0.344, 0.6232, 0.6985], ["N", 0.3562, 0.9321, 0.8064], ["Al", 0.3108, 0.9996, 0.6115], ["Al", 0.1679, 0.7666, 0.6042], ["O", 0.5173, 0.2475, 0.6244], ["O", 0.6544, 0.1489, 0.8856], ["Al", 0.1786, 0.9363, 0.5379], ["N", 0.1294, 0.1499, 0.8769], ["O", 0.1117, 0.5547, 0.81], ["N", 0.5565, 0.294, 0.8268], ["O", 0.9446, 0.6552, 0.7712], ["Al", 0.3006, 0.8576, 0.8458], ["O", 0.7485, 0.7688, 0.7216], ["N", 0.6957, 0.2632, 0.5805], ["Al", 0.6754, 0.2164, 0.8388], ["O", 0.5521, 0.9609, 0.9125], ["O", 0.9772, 0.904, 0.9107], ["Al", 0.113, 0.406, 0.5524], ["O", 0.328, 0.3215, 0.8953], ["O", 0.146, 0.9993, 0.9496], ["Al", 0.2272, 0.4296, 0.9239], ["Al", 0.4893, 0.5885, 0.8937], ["Al", 0.368, 0.4199, 0.7629], ["N", 0.5121, 0.2439, 0.9531], ["N", 0.7592, 0.9109, 0.7791], ["O", 0.5298, 0.7367, 0.9617], ["O", 0.3796, 0.6559, 0.9156], ["Ti", 0.0841, 0.0483, 0.8346], ["Ti", 0.4146, 0.8978, 0.5381], ["N", 0.5031, 0.198, 0.5395], ["Al", 0.0474, 0.0119, 0.7423], ["O", 0.7241, 0.7816, 0.5046], ["O", 0.0409, 0.3113, 0.5234], ["Al", 0.3123, 0.7034, 0.5371], ["Al", 0.8162, 0.1674, 0.7031], ["Al", 0.3967, 0.1143, 0.5591], ["Al", 0.6366, 0.4952, 0.5272], ["O", 0.3429, 0.2469, 0.686], ["N", 0.5049, 0.433, 0.5554], ["O", 0.3862, 0.9277, 0.9647], ["Al", 0.4115, 0.6169, 0.8048], ["Al", 0.3756, 0.4392, 0.5244], ["Al", 0.8996, 0.8238, 0.9438], ["N", 0.9724, 0.8888, 0.7427], ["Al", 0.4591, 0.6231, 0.729], ["Al", 0.9411, 0.8119, 0.5799], ["Al", 0.6631, 0.2143, 0.6304], ["O", 0.1322, 0.028, 0.7006], ["Al", 0.6758, 0.0135, 0.9033], ["Al", 0.8321, 0.8967, 0.7286], ["Ti", 0.0749, 0.6863, 0.526], ["N", 0.9087, 0.9325, 0.9831], ["O", 0.6808, 0.4048, 0.7561], ["O", 0.9397, 0.6214, 0.5019], ["Ti", 0.6811, 0.1468, 0.5324], ["Al", 0.1617, 0.1856, 0.5915], ["N", 0.8512, 0.693, 0.5754], ["N", 0.3073, 0.1556, 0.6002], ["O", 0.1273, 0.3381, 0.9319], ["Al", 0.6211, 0.0332, 0.6818], ["O", 0.9327, 0.4812, 0.8263], ["Al", 0.9864, 0.6212, 0.8189], ["O", 0.6136, 0.6086, 0.5658], ["O", 0.9942, 0.4394, 0.7481], ["Al", 0.7731, 0.333, 0.5411], ["Al", 0.3875, 0.7855, 0.9416], ["O", 0.893, 0.1205, 0.6612], ["N", 0.8326, 0.2101, 0.5152], ["O", 0.0337, 0.5279, 0.5573], ["Al", 0.0578, 0.8212, 0.8771], ["O", 0.2338, 0.5213, 0.8829], ["N", 0.2348, 0.3692, 0.7505], ["Al", 0.6634, 0.8823, 0.5315], ["Al", 0.5443, 0.3016, 0.5759], ["Al", 0.4194, 0.863, 0.7654], ["Al", 0.8045, 0.6598, 0.6873], ["O", 0.7139, 0.0805, 0.9515], ["N", 0.8796, 0.3712, 0.9823], ["Al", 0.4725, 0.5735, 0.5747], ["N", 0.4242, 0.3761, 0.4757], ["N", 0.9651, 0.1745, 0.9469], ["Al", 0.8956, 0.5697, 0.5478], ["Ti", 0.8006, 0.9843, 0.8242], ["N", 0.6805, 0.6519, 0.794], ["O", 0.334, 0.4951, 0.8077], ["O", 0.8559, 0.291, 0.7263], ["N", 0.6204, 0.1516, 0.476], ["O", 0.4183, 0.7675, 0.5638], ["Al", 0.4312, 0.1801, 0.7254], ["O", 0.7333, 0.4921, 0.869], ["O", 0.3848, 0.5843, 0.5296], ["O", 0.7881, 0.4758, 0.5463], ["Al", 0.6779, 0.7858, 0.7704], ["Al", 0.6539, 0.6028, 0.8432], ["O", 0.2471, 0.4032, 0.5382], ["O", 0.968, 0.1281, 0.7279], ["Al", 0.3021, 0.5681, 0.6521], ["O", 0.7169, 0.7026, 0.6493], ["O", 0.0543, 0.2696, 0.7817], ["N", 0.2778, 0.8289, 0.5088], ["O", 0.5642, 0.8831, 0.7585], ["Al", 0.1411, 0.693, 0.9536], ["Al", 0.2156, 0.4869, 0.8336], ["O", 0.0912, 0.1088, 0.6295], ["Al", 0.8468, 0.3979, 0.8542], ["O", 0.9825, 0.7305, 0.8503], ["O", 0.1977, 0.6715, 0.6451], ["O", 0.3394, 0.0286, 0.66], ["Al", 0.4022, 0.1735, 0.6465], ["O", 0.704, 0.548, 0.9555], ["Al", 0.6574, 0.5558, 0.7507], ["O", 0.1478, 0.7163, 0.7341], ["Al", 0.0474, 0.2502, 0.9063], ["O", 0.1152, 0.3252, 0.5985], ["O", 0.6152, 0.5753, 0.4816], ["O", 0.5816, 0.6679, 0.7109], ["O", 0.3268, 0.0847, 0.8998], ["Al", 0.6636, 0.6885, 0.9414], ["Al", 0.6406, 0.2035, 0.9328], ["O", 0.6191, 0.6554, 0.8942], ["Al", 0.5624, 0.3717, 0.7803], ["O", 0.5111, 0.0984, 0.7717], ["Al", 0.0145, 0.751, 0.738], ["Ti", 0.9967, 0.1754, 0.5172], ["O", 0.8, 0.9236, 0.6795], ["O", 0.7157, 0.2715, 0.6763], ["Al", 0.5824, 0.9489, 0.6121], ["O", 0.2562, 0.7719, 0.9698], ["O", 0.5047, 0.5856, 0.8431], ["N", 0.0881, 0.0879, 0.554], ["Al", 0.1935, 0.0262, 0.9012], ["O", 0.3191, 0.0899, 0.7395], ["Al", 0.0417, 0.1361, 0.6767], ["Al", 0.8248, 0.0065, 0.6389], ["N", 0.4505, 0.9845, 0.5873], ["Al", 0.2817, 0.7327, 0.7282], ["N", 0.0855, 0.2827, 0.6866], ["N", 0.6798, 0.0618, 0.6328], ["O", 0.0264, 0.7513, 0.6184], ["O", 0.3552, 0.8632, 0.8961], ["Al", 0.2003, 0.2775, 0.7902], ["N", 0.6628, 0.3518, 0.5029], ["N", 0.4978, 0.5143, 0.7628], ["N", 0.1589, 0.9268, 0.8607], ["Al", 0.6358, 0.0234, 0.7689], ["O", 0.1569, 0.3598, 0.8318], ["O", 0.2277, 0.4428, 0.6634], ["Al", 0.2311, 0.3298, 0.6998], ["Al", 0.0985, 0.3849, 0.6454], ["Ti", 0.7079, 0.7076, 0.5911], ["O", 0.0513, 0.1151, 0.4732], ["O", 0.7587, 0.9401, 0.8721], ["N", 0.1415, 0.6592, 0.4783], ["O", 0.9238, 0.9451, 0.6052], ["N", 0.4509, 0.297, 0.7573], ["Al", 0.9208, 0.5531, 0.7346], ["N", 0.7801, 0.532, 0.7137], ["O", 0.7214, 0.324, 0.9267], ["Al", 0.0441, 0.4175, 0.797], ["Al", 0.4332, 0.3499, 0.9294], ["Al", 0.2627, 0.6599, 0.8848], ["O", 0.5728, 0.8977, 0.6663], ["Ti", 0.0464, 0.6378, 0.6536], ["O", 0.5361, 0.9262, 0.5065], ["Al", 0.6718, 0.4576, 0.9154], ["Al", 0.0593, 0.001, 0.597], ["O", 0.1788, 0.5562, 0.9589], ["O", 0.1399, 0.0421, 0.7837], ["N", 0.3064, 0.1843, 0.8166], ["Al", 0.5337, 0.2747, 0.4941], ["O", 0.9298, 0.3373, 0.8933], ["O", 0.3377, 0.4215, 0.9601], ["O", 0.9442, 0.026, 0.8314], ["O", 0.405, 0.5762, 0.6189], ["Al", 0.292, 0.0525, 0.7884], ["O", 0.3077, 0.7095, 0.8404], ["O", 0.1485, 0.7279, 0.9033], ["O", 0.3088, 0.0209, 0.5323], ["N", 0.3953, 0.7152, 0.7652], ["O", 0.509, 0.1217, 0.687], ["O", 0.0149, 0.5007, 0.6428], ["Al", 0.2793, 0.2059, 0.8699], ["Al", 0.4188, 0.9841, 0.9165], ["Al", 0.4576, 0.2084, 0.8014], ["O", 0.5249, 0.4588, 0.9135], ["N", 0.9529, 0.6653, 0.696], ["N", 0.1931, 0.9132, 0.5972], ["Al", 0.9992, 0.2901, 0.7335], ["Al", 0.9959, 0.0211, 0.9488], ["N", 0.6537, 0.8442, 0.5841], ["O", 0.7062, 0.075, 0.7235], ["O", 0.0099, 0.741, 0.9657], ["O", 0.1966, 0.6765, 0.5654], ["O", 0.7954, 0.2843, 0.8342], ["Al", 0.8629, 0.298, 0.937], ["N", 0.0474, 0.8349, 0.5414], ["Al", 0.6367, 0.7796, 0.6833], ["O", 0.3226, 0.8735, 0.7223], ["O", 0.7724, 0.7717, 0.9447], ["O", 0.6997, 0.0918, 0.8114], ["Al", 0.7519, 0.3795, 0.7117]]}, "structure_after_r2scan": {"lattice_angstrom": [[12.272, 0.0, 0.0], [0.0, 12.272, 0.0], [0.0, 0.0, 34.177]], "sites_fractional": [["Ga", 0.0122, 0.0196, 0.4295], ["Ga", 0.3126, 0.293, 0.4405], ["Ga", 0.0238, 0.5577, 0.4526], ["Ga", 0.2404, 0.7469, 0.4557], ["Ga", 0.558, 0.0018, 0.4541], ["Ga", 0.7483, 0.2291, 0.4613], ["Ga", 0.5154, 0.4784, 0.4437], ["Ga", 0.7097, 0.6746, 0.4589], ["Sb", 0.1292, 0.3837, 0.4121], ["Sb", 0.3879, 0.1108, 0.4084], ["Sb", 0.1344, 0.8677, 0.4023], ["Sb", 0.3794, 0.6261, 0.4095], ["Sb", 0.6412, 0.3607, 0.3995], ["Sb", 0.8585, 0.133, 0.4008], ["Sb", 0.635, 0.8526, 0.4066], ["Sb", 0.8656, 0.6192, 0.4058], ["Ga", 0.0053, 0.2558, 0.3617], ["Ga", 0.2547, 0.0044, 0.3594], ["Ga", 0.9941, 0.7485, 0.3601], ["Ga", 0.2518, 0.5029, 0.3622], ["Ga", 0.4994, 0.2463, 0.3595], ["Ga", 0.7425, 0.9913, 0.3591], ["Ga", 0.4965, 0.7491, 0.3606], ["Ga", 0.7492, 0.497, 0.3572], ["Sb", 0.125, 0.125, 0.3142], ["Sb", 0.375, 0.375, 0.3142], ["Sb", 0.125, 0.625, 0.3142], ["Sb", 0.375, 0.875, 0.3142], ["Sb", 0.625, 0.125, 0.3142], ["Sb", 0.875, 0.375, 0.3142], ["Sb", 0.625, 0.625, 0.3142], ["Sb", 0.875, 0.875, 0.3142], ["Ga", 0.0, 0.0, 0.2693], ["Ga", 0.25, 0.25, 0.2693], ["Ga", 0.0, 0.5, 0.2693], ["Ga", 0.25, 0.75, 0.2693], ["Ga", 0.5, 0.0, 0.2693], ["Ga", 0.75, 0.25, 0.2693], ["Ga", 0.5, 0.5, 0.2693], ["Ga", 0.75, 0.75, 0.2693], ["Sb", 0.125, 0.375, 0.2244], ["Sb", 0.375, 0.125, 0.2244], ["Sb", 0.125, 0.875, 0.2244], ["Sb", 0.375, 0.625, 0.2244], ["Sb", 0.625, 0.375, 0.2244], ["Sb", 0.875, 0.125, 0.2244], ["Sb", 0.625, 0.875, 0.2244], ["Sb", 0.875, 0.625, 0.2244], ["Ga", 0.0, 0.25, 0.1795], ["Ga", 0.25, 0.0, 0.1795], ["Ga", 0.0, 0.75, 0.1795], ["Ga", 0.25, 0.5, 0.1795], ["Ga", 0.5, 0.25, 0.1795], ["Ga", 0.75, 0.0, 0.1795], ["Ga", 0.5, 0.75, 0.1795], ["Ga", 0.75, 0.5, 0.1795], ["Sb", 0.125, 0.125, 0.1347], ["Sb", 0.375, 0.375, 0.1347], ["Sb", 0.125, 0.625, 0.1347], ["Sb", 0.375, 0.875, 0.1347], ["Sb", 0.625, 0.125, 0.1347], ["Sb", 0.875, 0.375, 0.1347], ["Sb", 0.625, 0.625, 0.1347], ["Sb", 0.875, 0.875, 0.1347], ["Ga", 0.9946, 0.0097, 0.0906], ["Ga", 0.2549, 0.2447, 0.0881], ["Ga", 0.0024, 0.499, 0.0871], ["Ga", 0.2537, 0.745, 0.0908], ["Ga", 0.494, 0.008, 0.0885], ["Ga", 0.7451, 0.2543, 0.09], ["Ga", 0.5044, 0.4953, 0.0893], ["Ga", 0.7481, 0.7492, 0.0899], ["Sb", 0.1276, 0.3651, 0.0411], ["Sb", 0.3564, 0.1065, 0.0397], ["Sb", 0.1349, 0.8833, 0.0488], ["Sb", 0.3746, 0.6183, 0.0432], ["Sb", 0.6266, 0.3745, 0.041], ["Sb", 0.8717, 0.1329, 0.0454], ["Sb", 0.6389, 0.892, 0.0438], ["Sb", 0.8667, 0.6242, 0.043], ["Ga", 0.9809, 0.2589, 0.995], ["Ga", 0.2363, 0.9065, 0.9821], ["Ga", 0.9691, 0.7975, 0.0135], ["Ga", 0.2603, 0.4833, 0.9963], ["Ga", 0.4947, 0.2326, 0.0034], ["Ga", 0.7761, 0.0005, 0.9944], ["Ga", 0.5145, 0.7522, 0.0105], ["Ga", 0.7835, 0.4667, 0.9946], ["Al", 0.2675, 0.9723, 0.6977], ["O", 0.7204, 0.9897, 0.5329], ["O", 0.3445, 0.5922, 0.6939], ["N", 0.3453, 0.9039, 0.8014], ["Al", 0.3117, 0.9744, 0.6069], ["Al", 0.1709, 0.7397, 0.5999], ["O", 0.5159, 0.2216, 0.6197], ["O", 0.6541, 0.1268, 0.8821], ["Al", 0.1824, 0.9114, 0.5343], ["N", 0.1209, 0.1295, 0.8725], ["O", 0.1072, 0.5293, 0.8062], ["N", 0.5514, 0.2646, 0.8225], ["O", 0.9458, 0.6294, 0.7669], ["Al", 0.2902, 0.8382, 0.8429], ["O", 0.7403, 0.7464, 0.7162], ["N", 0.694, 0.2404, 0.5761], ["Al", 0.672, 0.1906, 0.8349], ["O", 0.5442, 0.9447, 0.9078], ["O", 0.9691, 0.8846, 0.9072], ["Al", 0.1152, 0.3834, 0.549], ["O", 0.3214, 0.2996, 0.8917], ["O", 0.1382, 0.9807, 0.9456], ["Al", 0.2212, 0.4096, 0.9211], ["Al", 0.4835, 0.5707, 0.89], ["Al", 0.3677, 0.3957, 0.7592], ["N", 0.5075, 0.2248, 0.9497], ["N", 0.7512, 0.8827, 0.7747], ["O", 0.5246, 0.7211, 0.957], ["O", 0.3727, 0.6369, 0.9117], ["Ti", 0.0755, 0.0285, 0.8301], ["Ti", 0.4178, 0.8745, 0.5339], ["N", 0.5043, 0.1759, 0.5346], ["Al", 0.042, 0.9869, 0.7377], ["O", 0.7296, 0.7625, 0.499], ["O", 0.0404, 0.2893, 0.5209], ["Al", 0.3142, 0.6797, 0.5327], ["Al", 0.8186, 0.1408, 0.6994], ["Al", 0.399, 0.0912, 0.555], ["Al", 0.64, 0.4711, 0.5231], ["O", 0.3408, 0.218, 0.6821], ["N", 0.5075, 0.4098, 0.5496], ["O", 0.3784, 0.9093, 0.961], ["Al", 0.3875, 0.6064, 0.8053], ["Al", 0.3771, 0.4167, 0.5197], ["Al", 0.8934, 0.8069, 0.9418], ["N", 0.9703, 0.8617, 0.7396], ["Al", 0.454, 0.5949, 0.7271], ["Al", 0.944, 0.7837, 0.5794], ["Al", 0.6625, 0.1901, 0.6261], ["O", 0.1271, 0.0028, 0.6958], ["Al", 0.6713, 0.9912, 0.9001], ["Al", 0.829, 0.8698, 0.7246], ["Ti", 0.0731, 0.6631, 0.5224], ["N", 0.9035, 0.9173, 0.9802], ["O", 0.682, 0.3709, 0.754], ["O", 0.9388, 0.5943, 0.4982], ["Ti", 0.6808, 0.1246, 0.5282], ["Al", 0.1628, 0.1617, 0.5877], ["N", 0.8519, 0.6679, 0.5727], ["N", 0.3082, 0.1306, 0.5958], ["O", 0.12, 0.319, 0.9277], ["Al", 0.6206, 0.0103, 0.6773], ["O", 0.9261, 0.4565, 0.8213], ["Al", 0.9817, 0.5965, 0.8153], ["O", 0.6162, 0.5864, 0.5603], ["O", 0.9909, 0.418, 0.743], ["Al", 0.7752, 0.3087, 0.5377], ["Al", 0.3799, 0.7664, 0.9381], ["O", 0.8921, 0.101, 0.6554], ["N", 0.8336, 0.186, 0.5118], ["O", 0.0344, 0.5033, 0.5538], ["Al", 0.0485, 0.8007, 0.8738], ["O", 0.2281, 0.4981, 0.879], ["N", 0.2335, 0.3468, 0.7463], ["Al", 0.6657, 0.8593, 0.5265], ["Al", 0.543, 0.2788, 0.572], ["Al", 0.4077, 0.8343, 0.7605], ["Al", 0.7924, 0.6332, 0.6829], ["O", 0.7094, 0.06, 0.9481], ["N", 0.8781, 0.3608, 0.977], ["Al", 0.4751, 0.5512, 0.5689], ["N", 0.4271, 0.3572, 0.4706], ["N", 0.9581, 0.1576, 0.9432], ["Al", 0.8967, 0.5448, 0.5451], ["Ti", 0.7923, 0.9571, 0.8199], ["N", 0.6766, 0.6247, 0.7892], ["O", 0.3294, 0.4746, 0.8035], ["O", 0.8567, 0.2681, 0.7201], ["N", 0.6216, 0.1323, 0.4708], ["O", 0.4229, 0.7417, 0.5583], ["Al", 0.4287, 0.1504, 0.7217], ["O", 0.7243, 0.4679, 0.864], ["O", 0.3866, 0.5614, 0.5237], ["O", 0.789, 0.4513, 0.5425], ["Al", 0.6681, 0.7573, 0.7647], ["Al", 0.6452, 0.5808, 0.8385], ["O", 0.2469, 0.3807, 0.5316], ["O", 0.9629, 0.1022, 0.7226], ["Al", 0.3073, 0.5413, 0.6468], ["O", 0.7049, 0.6765, 0.6448], ["O", 0.0513, 0.2469, 0.7763], ["N", 0.2803, 0.8066, 0.5052], ["O", 0.5538, 0.8551, 0.7544], ["Al", 0.1325, 0.6753, 0.9509], ["Al", 0.2113, 0.4611, 0.83], ["O", 0.0914, 0.0846, 0.6249], ["Al", 0.8388, 0.3743, 0.8495], ["O", 0.9786, 0.7079, 0.8457], ["O", 0.211, 0.65, 0.6392], ["O", 0.3366, 0.0013, 0.6555], ["Al", 0.4016, 0.1479, 0.6425], ["O", 0.699, 0.5301, 0.9506], ["Al", 0.6528, 0.5219, 0.7486], ["O", 0.1344, 0.6813, 0.7131], ["Al", 0.04, 0.2304, 0.9024], ["O", 0.1182, 0.303, 0.5948], ["O", 0.6203, 0.5535, 0.4775], ["O", 0.5694, 0.6516, 0.708], ["O", 0.318, 0.0638, 0.8953], ["Al", 0.6585, 0.6703, 0.9371], ["Al", 0.6361, 0.1825, 0.9292], ["O", 0.6149, 0.6346, 0.8897], ["Al", 0.5595, 0.3397, 0.7758], ["O", 0.506, 0.0711, 0.7667], ["Al", 0.0067, 0.7238, 0.7322], ["Ti", 0.9981, 0.1535, 0.5144], ["O", 0.8065, 0.9028, 0.6756], ["O", 0.7122, 0.2458, 0.6721], ["Al", 0.5848, 0.9246, 0.6075], ["O", 0.2484, 0.7541, 0.9657], ["O", 0.4939, 0.5745, 0.8389], ["N", 0.0895, 0.0636, 0.5494], ["Al", 0.1843, 0.0064, 0.8973], ["O", 0.3149, 0.06, 0.735], ["Al", 0.0399, 0.1132, 0.6718], ["Al", 0.8264, 0.9838, 0.6348], ["N", 0.4529, 0.9611, 0.5826], ["Al", 0.2737, 0.7013, 0.7193], ["N", 0.0861, 0.2598, 0.6819], ["N", 0.6805, 0.0375, 0.628], ["O", 0.0325, 0.7259, 0.6176], ["O", 0.3483, 0.844, 0.8923], ["Al", 0.1973, 0.2537, 0.7855], ["N", 0.6669, 0.329, 0.4981], ["N", 0.4999, 0.4802, 0.7555], ["N", 0.1498, 0.9065, 0.8566], ["Al", 0.6297, 0.9952, 0.7648], ["O", 0.1533, 0.3342, 0.8273], ["O", 0.2359, 0.4146, 0.6582], ["Al", 0.2327, 0.3045, 0.6957], ["Al", 0.1036, 0.3647, 0.6417], ["Ti", 0.7076, 0.684, 0.5873], ["O", 0.0525, 0.1067, 0.4685], ["O", 0.7497, 0.9151, 0.8678], ["N", 0.1377, 0.6437, 0.4733], ["O", 0.9253, 0.9197, 0.6015], ["N", 0.4451, 0.2682, 0.7535], ["Al", 0.9117, 0.5292, 0.7303], ["N", 0.7696, 0.505, 0.7096], ["O", 0.7157, 0.3044, 0.9234], ["Al", 0.0388, 0.3938, 0.7925], ["Al", 0.4275, 0.3299, 0.9255], ["Al", 0.2522, 0.6369, 0.8829], ["O", 0.5724, 0.8755, 0.6612], ["Ti", 0.0589, 0.6234, 0.6578], ["O", 0.5372, 0.9017, 0.5013], ["Al", 0.6656, 0.4376, 0.9114], ["Al", 0.0603, 0.9759, 0.5926], ["O", 0.1748, 0.5387, 0.9546], ["O", 0.1329, 0.0189, 0.7794], ["N", 0.2999, 0.1582, 0.8124], ["Al", 0.5355, 0.2545, 0.4897], ["O", 0.9222, 0.3169, 0.8888], ["O", 0.3332, 0.4033, 0.9564], ["O", 0.9364, 0.0049, 0.8255], ["O", 0.4089, 0.5482, 0.613], ["Al", 0.2846, 0.0268, 0.7841], ["O", 0.2938, 0.6886, 0.8378], ["O", 0.1392, 0.7077, 0.9002], ["O", 0.3127, 0.9973, 0.5279], ["N", 0.3774, 0.6859, 0.7608], ["O", 0.5066, 0.0956, 0.6823], ["O", 0.0311, 0.4877, 0.6432], ["Al", 0.271, 0.1853, 0.8657], ["Al", 0.4111, 0.9657, 0.9131], ["Al", 0.4523, 0.1801, 0.7975], ["O", 0.5183, 0.4393, 0.9086], ["N", 0.9374, 0.6429, 0.692], ["N", 0.195, 0.888, 0.5919], ["Al", 0.9988, 0.271, 0.7281], ["Al", 0.9888, 0.0051, 0.9461], ["N", 0.6555, 0.821, 0.5787], ["O", 0.7037, 0.0494, 0.7195], ["O", 0.0031, 0.7245, 0.9636], ["O", 0.198, 0.6521, 0.5601], ["O", 0.791, 0.2595, 0.8291], ["Al", 0.8577, 0.2807, 0.9335], ["N", 0.0471, 0.8072, 0.5389], ["Al", 0.6261, 0.7546, 0.6793], ["O", 0.311, 0.8433, 0.7166], ["O", 0.7657, 0.7556, 0.941], ["O", 0.6934, 0.0651, 0.807], ["Al", 0.747, 0.3514, 0.7081]]}, "definitions": "The barrier for holes is the channel's valence edge less the insulator's, and that for electrons is the insulator's conduction edge less the channel's. By our own rule, the glass's valence edge passes over one filled level for every 20 anions, which in oxides usually puts it 0.2 to 0.7 eV under the highest, and with nitrogen can put it further. Its conduction edge passes over up to as many empty levels that are spread over fewer than ten atoms.", "run_times": ["r²SCAN and HSE06 on the channel's crystal in our DFT code (8 atoms): 64 s on 16 vCPUs (AMD EPYC).", "melt, quench and vibrations of the glass with PET-MAD, 6 runs (122 atoms): 1,543 to 2,869 s each on 4 vCPUs (AMD EPYC, Intel Xeon).", "r²SCAN relaxation of the glass in our DFT code, 6 runs (122 atoms): 136 to 544 s each on 16 vCPUs (AMD EPYC).", "levels of the glass in our DFT code, once with HSE06 and twice with dielectric-dependent PBE0, 6 runs (122 atoms): 207 to 402 s each on 16 vCPUs (AMD EPYC, Intel Xeon).", "melt and quench of the insulator on the channel with PET-MAD, 10 runs (291 atoms): 600 to 1,730 s each on 16 vCPUs (AMD EPYC, Intel Xeon).", "r²SCAN relaxation of the stack in our DFT code, 10 runs (291 atoms): 300 to 833 s each on 16 vCPUs (AMD EPYC, Intel Xeon)."]}